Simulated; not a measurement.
{"what": "Modifying a surface, as before an etch: added S, on bare Al(100)", "coverage": "24 S atoms in the cell, which is 18.9 per nm², or 3/2 for each (1×1) cell of the unreconstructed face", "series": "The coverage changes, through 1, 4, 8, 12, 16 and 24 in the cell.", "method": "Plane-wave PAW DFT in our DFT code, with a smooth cutoff centred on 570 eV, a Γ-centred 3×3 mesh, a dipole correction, and Gaussian smearing of 0.2 eV, extrapolated to zero. Slabs and gases were relaxed in r²SCAN+rVV10. RPBE and rev-vdW-DF2 are single points on the r²SCAN+rVV10 structures and lattice, and of those only rev-vdW-DF2 has dispersion. The cell keeps the untreated lattice, so a modified layer can be strained. Energies have no zero-point, thermal or spin–orbit terms, and none is a barrier. Each slab's energy had a search for lower electronic states, spin-polarised ones included. Each gas is the lowest of a few shapes, in each functional's own lowest spin, which needn't be the measured ground state.", "starting_surface": "Al₈₀, over 127.3 Å². The slab was cut from the bulk crystal, with 5 atomic layers. The lowest 2 are held at the bulk's places.", "search": "Basin hopping with short anneals, on the learned potentials PET-MAD-XS and PET-MAD-S (1.6), which have no spin, tried 22,393 structures, with the added atoms on the surface, in its bonds and beneath it. From the lowest, 200 more were tried on another learned potential. The lowest structures with other added elements were also tried here, first on a learned potential. The surface's own atoms could move, but none was added or lost. A structure didn't count if a molecule had come off, if two like added atoms had bonded, if one lay among the held atoms, or if it stood over 6 Å above the starting top. DFT calculated 20 of them and relaxed 6, with PET-MAD-S choosing the optimiser's steps. DFT ranked them without spin, apart from the few that had a search for lower states. The lowest in this cell needn't be the real surface's form, nor one that it can reach.", "known_errors": "This kind's check against measurements passed for structures, and missed for energies and levels. In r²SCAN+rVV10, 25 bond lengths of adatoms on metals, Si and Ge were off by a mean 1.3% (0.03 Å), and the commonest site was right in all 30 layers, though for I on Ni(100) the lowest structure was a rebuilt one, and not the measured overlayer. It overbound H, O, Cl and I on metals by a mean 12% of the bond to the free atom (0.41 eV in 14 cases, against a mark of 8%), and by 28% in the four with a halogen. On those 14, rev-vdW-DF2 erred by 12% and RPBE by 5%. They take the lowest calculated coverage, which can be below the measured one. In r²SCAN+rVV10, eight changes of a work function, ionisation energy or electron affinity were off by a mean 38% (0.51 eV, against a mark of 25%), and 11 of 12 measured signs were right. The largest error was 87% (2.6 eV), for O on diamond, where the search found a rebuilt layer that the real surface needn't have. Against nine measured enthalpies of reactions among main-group gases, the bare electronic energies were off by a mean 2% (0.16 eV) in r²SCAN+rVV10, 8% in RPBE, 5% in rev-vdW-DF2 and 2% in HSE06. Against four of tungsten's fluorides, which also lack spin–orbit coupling, r²SCAN+rVV10 overbound by a mean 7% (0.9 eV). Removal energies haven't been checked against measurements, and aren't etch rates. They can jump by several eV between coverages, with how well the hole heals. Of about 1,600 whose remaining atoms another calculation also reached, a fifth were over 10% lower with the rest in its lowest known form. RPBE's removal energies can be far below the others'. In one test each on Si, TiN and HfO₂, relaxing the slabs in RPBE at its own volume raised them by 1, 5 and 19% (up to 0.65 eV), which closed under a fifth of that difference. A second search, twice as hard and from another seed, ended over 0.05 eV a cell above or below the first in 3 of 78 plain overlayers, and in 33 of 76 rebuilt layers. Those 33 differed by a median 3% of the mean reaction energy (0.04 eV), and four by over 10%. On the same structures and one k-point, VASP differed from our DFT code by a mean 0.7% in both 173 reaction energies (0.01 eV) and 100 removal energies (0.03 eV). Lower structures can still have been missed. A rebuilt layer's shift of levels depends on the structure that its search ended in, which all the methods share. In 76 such layers a second search moved it by a mean 22% (0.24 eV) in r²SCAN+rVV10, and by up to 2 eV, with a change of sign. It moved 78 plain overlayers' shifts by a mean 4%, and seven of those by 0.05 to 0.5 eV.", "lowest_structure_in_r²SCAN+rVV10": "Back bonds broken in the cell: 86. Added atoms that lie beneath a neighbour: 12. Atoms other than H, N, O, S and halogens that lie over 1.2 Å from the starting places that they best match: 14 Al (up to 4.3 Å; 14 lifted by over 1.5 Å, and at most 3.7). With so many moved, another matching of the atoms could give far fewer broken and new bonds.", "reaction_energies_eV (negative is downhill)": [{"reaction": "1/2 S₂(g) → S(surface)", "mean_from_the_starting_surface": {"r²SCAN+rVV10": -2.7, "RPBE": -2.1, "rev-vdW-DF2": -2.6}, "methods_on_its_sign": "they agree", "mean_from_16_to_24_in_the_cell": {"r²SCAN+rVV10": -2.76, "RPBE": -2.05, "rev-vdW-DF2": -2.65}}, {"reaction": "S(g) → S(surface)", "mean_from_the_starting_surface": {"r²SCAN+rVV10": -5.12, "RPBE": -4.44, "rev-vdW-DF2": -5.07}, "methods_on_its_sign": "they agree"}, {"reaction": "H₂S(g) → S(surface) + H₂(g)", "mean_from_the_starting_surface": {"r²SCAN+rVV10": -1.88, "RPBE": -1.33, "rev-vdW-DF2": -1.84}, "methods_on_its_sign": "they agree"}], "taking_off_an_atom": {"about": "The energy to take one atom of the surface into the gas, alone or with ligands from within 5 Å. PET-MAD-S ranked up to 12 unlike atoms that have enough within that reach, mostly with only their own and the nearest others, and DFT relaxed what the easiest of those left behind. That had no further search, so each value is an upper bound on its reaction's energy in this cell. A lone atom was taken from a modified site. Bonds and moves are net changes, since a like atom can drop into the hole. Only these products were tried.", "from_this_surface": [{"leaves_as": "Al(g)", "its_unpaired_electrons_in_r²SCAN+rVV10": 1, "energy_eV": {"r²SCAN+rVV10": 5.51, "RPBE": 4.49, "rev-vdW-DF2": 5.09}, "methods_on_the_sign": "they agree", "bonds_cut": {"Al–S": 4}, "net_bonds_gained_by_the_rest": {"Al–S": -1, "Al–Al": -1}, "atoms_tried": 4, "largest_move_of_the_rest_Å": 1.72}], "from_the_starting_surface": [{"leaves_as": "Al(g)", "its_unpaired_electrons_in_r²SCAN+rVV10": 1, "energy_eV": {"r²SCAN+rVV10": 4.15, "RPBE": 3.53, "rev-vdW-DF2": 3.69}, "methods_on_the_sign": "they agree", "bonds_cut": {"Al–Al": 8}, "atoms_tried": 1, "largest_move_of_the_rest_Å": 0.09}]}, "the_modified_layer": {"about": "All in r²SCAN+rVV10, as means over each group. For the surface's own atoms, two numbers are the values before and after the modification. Bonds are judged by distance. A back bond joins two of the starting surface's atoms, other than H and terminal groups, and counts as broken once it's 25% longer or another atom has gone into it. ICOHP (more negative for a stronger covalent bond, and not a bond energy) and the bond order ICOBI come from our DFT code's own, still provisional projection, and compare only between bonds of the same elements. Bader's charges are left out where their basins are in doubt. Löwdin's depend on the projection, and show only trends.", "added_atoms": [{"atoms": "12 S, bonded to 3 Al", "height_over_those_Å": 0.98, "Bader_charge_e": -1.57, "Löwdin_charge_e": -0.33, "S–Al": {"length_Å": 2.32, "range_Å": [2.18, 2.45], "ICOHP_eV": -4.91, "ICOBI": 0.67}}, {"atoms": "8 S, bonded to 4 Al, with at least one of those over 0.6 Å above it", "height_over_those_Å": -0.35, "Bader_charge_e": -1.64, "Löwdin_charge_e": -0.3, "S–Al": {"length_Å": 2.444, "range_Å": [2.28, 2.76], "ICOHP_eV": -3.82, "ICOBI": 0.52}}, {"atoms": "4 S, bonded to 3 Al, with at least one of those over 0.6 Å above it", "height_over_those_Å": -0.2, "Bader_charge_e": -1.62, "Löwdin_charge_e": -0.3, "S–Al": {"length_Å": 2.346, "range_Å": [2.31, 2.38], "ICOHP_eV": -4.73, "ICOBI": 0.64}}], "lowest_and_highest_added_atom_over_the_starting_top_Å": [0.65, 4.62], "mean_distance_to_the_nearest_like_added_atom_Å": {"S": 3.27}, "the_surface's_atoms": [{"atoms": "2 Al, bonded to 1 S of the added atoms", "rise_Å": 0.04, "Bader_charge_e": [0.01, 0.19], "change_of_Löwdin_charge_e": 0.06, "back_bonds_an_atom": {"before": 12.0, "kept": 8.0, "broken": 4.0}, "kept_back_bonds": {"to": "Al", "length_Å": [2.83, 2.843], "ICOHP_eV": [-1.69, -1.92], "ICOBI": [0.234, 0.292]}}, {"atoms": "4 Al, bonded to 3 S of the added atoms", "rise_Å": 0.06, "Bader_charge_e": [0.0, null], "change_of_Löwdin_charge_e": 0.35, "back_bonds_an_atom": {"before": 8.0, "kept": 4.0, "broken": 4.0}, "kept_back_bonds": {"to": "Al", "length_Å": [2.858, 2.998], "ICOHP_eV": [-1.55, -1.83], "ICOBI": [0.25, 0.277]}}, {"atoms": "2 lifted Al, bonded to 3 S of the added atoms", "rise_Å": 2.21, "Bader_charge_e": [0.01, null], "change_of_Löwdin_charge_e": 0.38, "back_bonds_an_atom": {"before": 12.0, "kept": 1.0, "broken": 11.0}, "kept_back_bonds": {"to": "Al", "length_Å": [2.82, 2.577], "ICOHP_eV": [-1.8, -4.44], "ICOBI": [0.239, 0.717]}}, {"atoms": "6 lifted Al, bonded to 4 S of the added atoms", "rise_Å": 3.72, "Bader_charge_e": [0.0, 2.37], "change_of_Löwdin_charge_e": 0.64, "back_bonds_an_atom": {"before": 8.0, "kept": 1.3, "broken": 6.7}, "kept_back_bonds": {"to": "Al", "length_Å": [2.82, 3.239], "ICOHP_eV": [-2.58, -0.39], "ICOBI": [0.39, 0.044]}}, {"atoms": "6 lifted Al, bonded to 6 S of the added atoms", "rise_Å": 2.74, "Bader_charge_e": [0.0, 2.38], "change_of_Löwdin_charge_e": 0.54, "back_bonds_an_atom": {"before": 8.0, "kept": 1.3, "broken": 6.7}, "kept_back_bonds": {"to": "Al", "length_Å": [2.82, 3.239], "ICOHP_eV": [-2.58, -0.39], "ICOBI": [0.39, 0.044]}}], "broken_back_bonds_in_the_cell": 86}, "levels_eV": {"work_function_before_and_after": {"r²SCAN+rVV10": [4.42, 4.71], "RPBE": [4.24, 4.54], "rev-vdW-DF2": [4.44, 4.82]}, "its_change": {"r²SCAN+rVV10": 0.29, "RPBE": 0.3, "rev-vdW-DF2": 0.38}}, "other_structures": {"others_that_r²SCAN+rVV10_relaxed_to_within_0.01_to_0.2_eV_a_cell": 2}, "structure": {"about": "Relaxed in r²SCAN+rVV10, in Cartesian Å, and without its 46 deepest atoms.", "cell": [[11.281, 0.0, 0.0], [0.0, 11.281, 0.0], [0.0, 0.0, 27.0]], "added": ["S 6.02 4.22 14.68", "S 0.37 4.23 14.68", "S 6.01 8.01 14.68", "S 0.37 0.45 14.68", "S 6.00 0.46 14.64", "S 0.36 8.00 14.64", "S 8.59 6.10 13.89", "S 2.95 2.35 13.89", "S 2.95 6.13 13.84", "S 8.59 2.33 13.84", "S 8.59 9.91 13.84", "S 2.95 9.83 13.84", "S 6.22 6.12 11.80", "S 0.58 2.33 11.79", "S 0.55 6.10 11.76", "S 6.19 2.36 11.76", "S 6.20 9.84 11.73", "S 0.56 9.89 11.73", "S 8.96 8.01 10.88", "S 3.32 0.45 10.88", "S 8.87 4.22 10.80", "S 3.23 4.24 10.80", "S 3.24 7.96 10.71", "S 8.88 0.49 10.71"], "others": ["Al 5.14 6.11 13.80", "Al 10.78 2.34 13.80", "Al 5.13 2.35 13.78", "Al 10.77 6.11 13.78", "Al 5.12 9.86 13.73", "Al 10.77 9.87 13.73", "Al 7.59 8.00 12.82", "Al 1.95 0.46 12.82", "Al 7.60 4.23 12.81", "Al 1.96 4.23 12.81", "Al 7.55 0.48 12.74", "Al 1.91 7.98 12.74", "Al 4.52 6.07 10.22", "Al 10.16 2.39 10.22", "Al 10.09 6.11 10.18", "Al 4.45 2.35 10.18", "Al 4.53 9.87 10.04", "Al 10.17 9.86 10.04", "Al 2.78 0.01 8.06", "Al 8.42 8.45 8.05", "Al 8.44 11.21 8.04", "Al 2.80 8.53 8.04", "Al 5.65 0.01 7.97", "Al 0.01 8.45 7.97", "Al 0.02 11.27 7.96", "Al 5.66 8.48 7.96", "Al 5.62 5.65 7.93", "Al 11.26 2.81 7.93", "Al 5.59 2.81 7.88", "Al 11.23 5.65 7.88", "Al 2.77 2.80 7.85", "Al 8.41 5.66 7.85", "Al 1.45 7.04 6.06", "Al 7.09 1.42 6.06"]}, "run_times": ["r²SCAN+rVV10 relaxation of the starting surface in our DFT code, with other functionals' single points (80 atoms): 483 s on 16 vCPUs (AMD EPYC).", "r²SCAN+rVV10 relaxations of a gas in our DFT code, with other functionals' single points, 5 runs (1 to 3 atoms): 29 to 1,029 s each on 8 vCPUs (AMD EPYC).", "relaxations with the treatment undone, on the learned potential PET-MAD-S (1.6): 27 s on 32 vCPUs (AMD EPYC 9755).", "r²SCAN+rVV10 relaxations of the surfaces that products leave behind, in our DFT code, with other functionals' single points, 2 runs (79 to 103 atoms): 446 to 947 s each on 32 vCPUs (AMD EPYC 9755, Intel Xeon).", "basin hopping on the learned potentials PET-MAD-XS and PET-MAD-S (1.6), 2 runs (104 atoms): 2,126 to 2,323 s each on 16 vCPUs (AMD EPYC, Intel Xeon).", "random changes to structures, with no calculation: 8 s on 4 vCPUs (AMD EPYC).", "relaxations with a learned potential, and not DFT, 2 runs (104 atoms): 2 to 11 s each on one shared H100.", "r²SCAN+rVV10 relaxations of a coverage's candidates in our DFT code, with other functionals' single points (104 atoms): 1,243 s on 32 vCPUs (AMD EPYC)."]}